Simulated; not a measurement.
{"formula": "Na3ScSb2Se6", "space_group": "C2/m", "property": "spin–orbit splittings at the band edges", "method": {"name": "r²SCAN with spin–orbit coupling", "program": "dft", "known_error": "In our tests on 11 semiconductors with no atom heavier than tellurium, r²SCAN's split-off energies were typically 5% under the measured ones (in Carrier and Wei, arXiv:cond-mat/0403409), while its gaps are usually too narrow, and its spin splittings have had only one test against measurement (Sakano et al., arXiv:1205.3005)."}, "notes": ["The bands, and so the gap, were made self-consistent with spin–orbit coupling, with no atom moved.", "The crystal has an inversion, which with time reversal keeps every level twofold, so no band's spins are split.", "Coordinates of k are in the reciprocal axes of the conventional cell.", "The remaining notes are on the crystal's structure and ground state.", "The gap in r²SCAN+rVV10 is typically 20 to 30% too narrow, by our tests."], "structure": {"cell": {"a": 7.031, "b": 12.184, "c": 7.247, "beta": 108.91}, "sites": [["Na", "2a", 0, 0, 0], ["Na", "4g", 0, 0.3262, 0], ["Sc", "2d", 0, 0.5, 0.5], ["Sb", "4h", 0, 0.1655, 0.5], ["Se", "4i", 0.2571, 0, 0.7303], ["Se", "8j", 0.2361, 0.3402, 0.7286]], "relaxed_in": "r²SCAN+rVV10", "starting_structure": "a calculated one from the Alexandria database"}, "values": {"r²SCAN_gap_without_the_coupling_eV": 1.48, "r²SCAN_gap_with_the_coupling_eV": 1.41, "valence_top_at": "zone-boundary point k = (0, 1, 0)", "conduction_bottom_at": "near k = (0, 0, 0.25)", "valence_spin_splitting_meV": 0, "valence_spin_splitting_coefficient_α_eV_Å": 0, "conduction_spin_splitting_meV": 0, "conduction_spin_splitting_coefficient_α_eV_Å": 0}, "ground_state": {"method": "r²SCAN+rVV10", "program": "dft", "energy_above_hull_meV_per_atom": 16, "magnetic_order": "none"}, "notes_on_the_results": {"notes": ["Without the coupling, neither edge is a threefold level that lies clear of the other bands, so no split-off energy is given."]}, "run_times": {"this_property": ["r²SCAN single point, 2 runs (12 atoms): 11 s (36 k-points) and 27 s (135 k-points) on 4 vCPUs (Intel Xeon).", "r²SCAN single point with band energies (12 atoms, 36 k-points, bands at 80 k-points): 7 s on 16 vCPUs (AMD EPYC).", "r²SCAN single point with band energies, 2 runs (12 atoms, 36 k-points): 14 s (bands at 10 k-points) and 19 s (bands at 23 k-points) on 4 vCPUs (Intel Xeon).", "r²SCAN+SOC single point with band energies (12 atoms, 36 k-points, with a search for the band edges over many further k-points): 11 s on 16 vCPUs (AMD EPYC).", "Together these used 9.5 vCPU-minutes."]}}